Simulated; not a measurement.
{"formula": "Sc4CN", "space_group": "P2/m", "property": "orbital make-up of the electronic states", "method": {"name": "r²SCAN, with Löwdin's projections of the states", "program": "our DFT code", "known_error": "In our tests on 61 crystals, our DFT code and VASP agreed within 0.05 eV on a centre and 1 point on a share nine times in ten, but another choice of orbitals often changes a share by 10 to 60% of itself, and typically moves a centre by 0.1 eV, or by 0.3 for an early metal's d and 0.7 for a metal's p."}, "notes": ["Our DFT code projects the states on free atoms' orbitals, made orthogonal by Löwdin's method, and our own script averages over energy, so counts and shares are approximate.", "A shell's centre is the mean energy of the middle 80% of its filled states, over all its element's atoms, and its marks are the means around their 10% and 90% points. Its count includes its share of the bonds, so a formally empty shell has one too.", "What a shell has below the lowest energy that is counted, as in the 2s bands of N, O and F, is left out, so its count can be short.", "Energies are from the Fermi level, and states are counted down to −12 eV. A shell may have gaps between its marks, so its centre is a mean and needn't be a level. Weight in a distant band can pull a mark far out, and the centre too.", "Densities of states are of both spins, and are converged to about 5%, except beside narrow peaks and in dips. Those at the Fermi level are averaged over about 0.1 eV, so beside a steep edge they take in its tail.", "The rest of the states lies in shells that aren't named, such as most elements' outer s, or in no orbital, as between the atoms. Most metals' empty p shells aren't projected on, so their neighbours' counts and shares take in part of that weight.", "The d shell of Sc is wide enough to take in part of the neighbours' states, so its weight in the filled states and at the Fermi level can be too high."], "caution": "The crystal's structure or ground state is in some doubt; see the notes after the results.", "values": {"filled_shells": {"Sc 3d": {"electrons_per_atom": 1.7, "centre_eV": -2.05, "lower_mark_eV": -5.4, "upper_mark_eV": -0.3}, "C 2p": {"electrons_per_atom": 3.5, "centre_eV": -2.49, "lower_mark_eV": -3.8, "upper_mark_eV": -1.4}, "N 2p": {"electrons_per_atom": 4.3, "centre_eV": -4.1, "lower_mark_eV": -4.8, "upper_mark_eV": -2.7}}, "states_at_the_fermi_level_per_eV_per_atom": 0.63, "mean_states_per_eV_per_atom_in_ranges_from_the_fermi_level": {"−1.5 to 0 eV": 0.53, "−0.3 to 0 eV": 0.47, "0 to 0.3 eV": 0.66, "0 to 1.5 eV": 0.7}, "shares_at_the_fermi_level_percent": {"Sc 3d": 91, "C 2p": 1, "N 2p": 1, "the rest": 7}, "states_at_the_fermi_level_per_eV_per_atom_of_its_element": {"Sc 3d": 0.86, "C 2p": 0.049, "N 2p": 0.025}}, "structure": {"cell": {"a": 5.471, "b": 3.281, "c": 5.672, "beta": 90.06}, "sites": [["Sc", "2m", 0.2231, 0, 0.3356], ["Sc", "2n", 0.2266, 0.5, 0.8309], ["C", "1a", 0, 0, 0], ["N", "1f", 0, 0.5, 0.5]], "relaxed_in": "r²SCAN", "starting_structure": "a calculated one from the Alexandria database"}, "ground_state": {"method": "r²SCAN", "program": "our DFT code", "energy_above_hull_meV_per_atom": 31, "magnetic_order": "antiferromagnetic"}, "notes_on_the_results": {"notes": ["Within 1.5 eV of the Fermi level the density of states, per eV and atom and averaged over about 0.1 eV, is highest (1.10) at +0.95 eV. It stays above half of that from +0.78 to +1.48 eV. Within 1.5 eV of the Fermi level it is lowest (0.35) at +0.65 eV.", "The remaining notes are on the crystal's structure and ground state.", "Only some starts reach its moments, and DFT often gives such a metal moments that the real one lacks, so this one's may not be real."]}, "run_times": {"this_property": ["Our DFT code, r²SCAN single point with density of states (6 atoms, 462 k-points, 2,880-point k-mesh for the density of states, spin-polarised): 1.7 min on 16 vCPUs (AMD EPYC)."]}}